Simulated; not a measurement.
{"property": "XPS core-level shifts at a defect", "host": "β-Si₃N₄", "formula": "Si3N4", "space_group": "P6_3/m", "defect": "B on a site of Si next to Ti on a site of Si", "symbol": "B_Si–Ti_Si(-1)", "charge": -1, "series": ["Core-level shifts of B in β-Si₃N₄", "Core-level shifts of Ti in β-Si₃N₄", "Core-level shifts of the host's atoms around a guest on a site of Si next to Ti on a site of Si in β-Si₃N₄"], "method": "Every value is calculated by DFT, and not measured, in the plane-wave PAW program VASP 6.6.1. The cell has 168 sites, on a lattice from r²SCAN in our DFT code, with one mean-value k-point, a cutoff of 410 eV and the PAW files B_GW, N, Si_GW and Ti_sv. The start is the lowest state of this charge in an earlier search of many sites, shapes and spins, in r²SCAN and HSE06. Its relaxation is in the meta-GGA r²SCAN, as a closed shell. That state's bonds, charges and core levels are used to choose at most three atoms, within 5.5 Å of the defect. On that structure, r²SCAN, the screened hybrid HSE06 and the GGA PBEsol give each one's binding energy as the difference of two total energies (ΔSCF), without and with a whole core hole. Its electron leaves the cell, the valence electrons relax, and the atoms and the other core electrons are held. The hole has no spin, and there is no spin–orbit coupling. Such an energy holds a constant of the PAW file, so only its shift is given, from a reference in the same supercell. Our own code aligns each cell with the perfect one by its far atoms' core levels, and takes out the potential of a charged defect's images, as Kumagai and Oba's point charges (Phys. Rev. B 89, 195205) in the crystal's calculated static permittivity. Bader charges are from critic2, with the smooth valence density summed in the whole density's basins, so they can differ from all-electron ones. The warm-ups start from neutral atoms' density, which in a charged cell draws a harmless warning from VASP's mixer (BRMIX).", "definitions": "A positive shift is to a higher binding energy. It's that between two peaks of one sample, with one Fermi level, in the limit of few defects. A defect that moves the Fermi level also moves all the peaks together, which isn't counted. A charged defect's own potential is counted, with no screening by free carriers or by a nearby defect of the other sign. The initial-state part is from the Kohn–Sham core level in the ground state, and the screening part is the rest, which is negative where the electrons screen the hole better than at the reference. The final state is the one that an SCF with a closed shell reached, and there are no satellites, widths or intensities. Few atoms lie beside a dilute defect, so a shift doesn't show that its peak could be seen. A small v is a vacancy.", "lab_check": "This method missed its lab check, whose mark was a mean miss of 25%. On 36 shifts of a host's atom with one or two known bonds changed, r²SCAN's mean miss was 0.63 eV, or 56% of the measured shifts' mean size (59% in HSE06 and 52% in PBEsol). Of the 34 that were measured at 0.3 eV or more, it gave 33 the right sign and 1 almost no shift, but it gave the smaller shift of Si–H in silicon the wrong sign. All are lines of O, C, Si, Ge or As, so no metal's line was checked, and none was measured at a lone defect in a bulk crystal. They are of the same bond at a surface, at an interface or in a film, where its strain, screening and charge differ. Our shift was too large in 13 of the 14 where our defect was charged (mostly O–H), and too small in 15 of the 22 where it was neutral. On 6 shifts between two forms of a guest, mostly in heavily doped or implanted samples, r²SCAN's mean miss was 2.55 eV (89%), with every sign right. Most of that miss is from two shifts in SiO₂ between forms of opposite charge, which it made about 2.5 times too large.", "known_error": "In our tests in r²SCAN, a cell about twice as large moved 35 shifts at 16 charged defects by a mean 0.02 eV (1.5% of their mean size) and at most 0.08, and 12 shifts at 6 neutral ones by a mean 0.04 eV (6%) and at most 0.15, at a deep defect in silicon. A cutoff of 600 eV with harder PAW files for the light elements moved 20 shifts by a mean 0.01 eV (0.7%). Like atoms' core levels in the perfect cells differ by up to 0.04 eV, and mostly by under 0.01, so a shift of under 0.1 eV means little. Searching 61 defects again, with three times the random moves, found a lower state at 7 of their 183 stable charges (4%).", "notes": ["In our test on one pair of gas molecules, the frozen core of this PAW file for B made the B 1s shift 7% larger than all-electron ΔSCF's in PySCF."], "lines": [{"line": "B 1s", "atom": "B1", "which": "the defect's own B", "neighbours_in_r²SCAN": "4 N at 1.56 to 1.67 Å", "Bader_charge_in_r²SCAN_e": 2.23, "against": "the line of B_Si(-1) in the same crystal", "shift_eV": {"r²SCAN": -0.01, "HSE06": -0.01, "PBEsol": -0.02}, "agreement_between_methods": "The three methods agree that it's within 0.1 eV of zero. They span 0.01 eV.", "parts_in_r²SCAN_eV": {"initial_state": 0.02, "screening": -0.03}, "alignment_and_images_included_in_r²SCAN_eV": 0.03, "reference_sites_in_r²SCAN": [{"neighbours": "4 N at 1.60 to 1.62 Å", "Bader_charge_e": 2.23}]}, {"line": "Ti 2p", "atom": "Ti2", "which": "the defect's own Ti", "neighbours_in_r²SCAN": "5 N at 1.85 to 2.77 Å", "Bader_charge_in_r²SCAN_e": 2.04, "against": "the line of Ti_Si(0) in the same crystal", "shift_eV": {"r²SCAN": -0.61, "HSE06": -0.61, "PBEsol": -0.59}, "agreement_between_methods": "The three methods agree on the sign. They span 0.02 eV, or 3% of their mean size.", "parts_in_r²SCAN_eV": {"initial_state": -0.57, "screening": -0.04}, "alignment_and_images_included_in_r²SCAN_eV": -0.5, "reference_sites_in_r²SCAN": [{"neighbours": "4 N at 1.88 Å", "Bader_charge_e": 2.04}]}, {"line": "N 1s", "atom": "N3", "which": "the N whose bonds the defect changes most, or one of several such, which is on or near a site of its own, 1.6 Å from the nearest part of the defect", "neighbours_in_r²SCAN": "1 B at 1.56 Å, 1 Si at 1.70 Å and 1 Ti at 1.85 Å", "Bader_charge_in_r²SCAN_e": -1.95, "against": "the line of N on the same kind of site in the perfect crystal", "shift_eV": {"r²SCAN": -1.5, "HSE06": -1.47, "PBEsol": -1.43}, "shift_from_the_mean_line_of_all_its_sites_eV": {"r²SCAN": -1.8, "HSE06": -1.78, "PBEsol": -1.71}, "agreement_between_methods": "The three methods agree on the sign. They span 0.07 eV, or 5% of their mean size.", "parts_in_r²SCAN_eV": {"initial_state": -1.0, "screening": -0.5}, "alignment_and_images_included_in_r²SCAN_eV": -0.47, "reference_sites_in_r²SCAN": [{"share": 0.75, "neighbours": "3 Si at 1.73 to 1.74 Å", "Bader_charge_e": -2.31, "shift_from_the_mean_eV": 0.1}, {"is_this_atom's": true, "share": 0.25, "neighbours": "3 Si at 1.73 Å", "Bader_charge_e": -2.31, "shift_from_the_mean_eV": -0.3}]}], "structure_in_r²SCAN": {"shape": "One B lies on a 4-fold site of Si, with 4 N at 1.56 to 1.67 Å. One Ti lies on a 4-fold site of Si, with 5 N at 1.85 to 2.77 Å. Those two atoms are 2.86 Å apart.", "largest_force_eV_per_Å": 0.02, "triplet_above_the_closed_shell_at_this_structure_and_k_point_eV": 3.23, "nearest_and_most_shifted_atoms": {"columns": "atom, x, y and z (Å from the defect's middle), Bader charge (e), and initial-state shift (eV; B 1s, N 1s, Si 2p and Ti 2p) from its own site in the perfect crystal, or for one of the defect's own atoms from its reference", "rows": ["B1 -0.507 1.337 0.001 +2.23 +0.02", "Ti2 0.507 -1.337 0.000 +2.04 -0.57", "N3 0.805 0.489 0.001 -1.95 -1.00", "N4 -0.568 2.193 1.355 -2.26 -0.84", "N5 -0.569 2.193 -1.356 -2.25 -0.84", "N6 -1.768 0.243 0.001 -2.24 -0.57", "N7 -0.234 -1.991 1.619 -2.08 -0.95", "N8 -0.232 -1.991 -1.620 -2.08 -0.95", "N9 2.264 -2.158 -0.002 -2.09 -0.64", "Si10 -0.510 1.290 2.829 +3.08 -0.58", "Si11 -0.510 1.290 -2.828 +3.08 -0.59", "Si12 -0.722 3.903 1.419 +3.08 -0.61", "Si13 -0.723 3.903 -1.426 +3.08 -0.61", "Si14 2.432 0.991 0.006 +3.08 -0.67", "Si15 0.651 -1.472 2.967 +3.09 -0.62", "Si16 0.652 -1.473 -2.969 +3.09 -0.62", "N17 2.368 2.712 0.008 -2.32 -0.70"]}, "references": {"B_Si(-1)": "One B lies on a 4-fold site of Si, with 4 N at 1.60 to 1.62 Å.", "Ti_Si(0)": "One Ti lies on a 4-fold site of Si, with 4 N at 1.88 Å."}, "primitive_cell_Å": ["0.0000 0.0000 -2.9061", "3.8027 -6.5865 0.0000", "-7.6055 0.0000 0.0000"], "supercell_matrix": [[0, 2, 1], [0, 1, -1], [-4, -1, 0]], "nearest_image_Å": 13.2}, "run_times": ["r²SCAN relaxation in VASP, with core levels and a triplet's single point, 3 runs (168 atoms): 603 to 705 s each on 16 vCPUs (AMD EPYC).", "r²SCAN relaxation of the perfect cell in VASP, with core levels and Bader charges (168 atoms): 447 s on 16 vCPUs (AMD EPYC).", "r²SCAN single point in VASP, and its Bader charges in critic2, 4 runs (168 atoms): 176 to 265 s each on 16 vCPUs (AMD EPYC, Intel Xeon).", "r²SCAN single points without a core hole and with each, in VASP, from a semilocal warm-up, 4 runs (168 atoms): 383 to 1,180 s each on 16 vCPUs (AMD EPYC, Intel Xeon).", "HSE06 single point without a core hole, in VASP, from a semilocal warm-up, 4 runs (168 atoms): 684 to 877 s each on 16 vCPUs (AMD EPYC, Intel Xeon).", "HSE06 single point with a core hole, in VASP, from a semilocal warm-up, 7 runs (168 atoms): 758 to 9,966 s each on 16 vCPUs (AMD EPYC, Intel Xeon).", "PBEsol single points without a core hole and with each, in VASP, from a semilocal warm-up, 4 runs (168 atoms): 235 to 703 s each on 16 vCPUs (AMD EPYC, Intel Xeon).", "PBEsol single point without a core hole, in VASP, from a semilocal warm-up (168 atoms): 168 s on 16 vCPUs (AMD EPYC)."]}